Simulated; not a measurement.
{"series": "ZrO2 with 2 Ga on cation sites and 1 anion vacancy, in a cell of 32 formula units, as a (001) film", "what_changes": "the strain", "about": "These values are gathered from the members' own records, and the series may have further members that aren't given here. A pair of members is compared in the methods that have both. The methods disagree on it if two put it in opposite orders, each by more than any stated margin, and it's otherwise too close to tell if one is within that margin. Signs are counted likewise. A percentage is null where the mean size is within the margin. Agreement between methods doesn't show that they're right.", "quantities": [{"quantity": "the monoclinic (P2₁/c) phase's energy over that of the polar phase in the film's named orientation, in meV per formula unit", "methods_and_checks": ["DFT, from structures that the learned potential PET-MAD proposed. Each semilocal functional has its own relaxations, and any other method is a single point on those of r²SCAN+rVV10. A film is a bulk cell, strained from its own composition's stress-free polar phase. This phase takes its lowest orientation on that plane in r²SCAN+rVV10, while the polar one that it's set against isn't turned. The other methods mostly keep that orientation, which needn't be their lowest. The nearest checks against measurements follow, for r²SCAN+rVV10. The tetragonal phase's energy over the monoclinic's at 0 K, against the heats of that change in hot HfO2 and ZrO2: 28% too high on 2 values (mark 30%); the change is 98% off. This missed our marks. Whether the dopants with which one lab found a high remanent polarisation (Y, La, Sr, Ba, Nd, Sm and Er) favour polar over monoclinic HfO2, at 6.25%, more than those with a low one (Al, Ga, In, Mg, Co and Ni): 42 of 42 pairs go the right way. This met our marks. The order within either group wasn't tested. Which way HfO2's phases move with more Y, Sr, Ba, Mg or Ce, against experiment: 5 of 6 go the right way. This met our marks. The wrong one is Mg's."], "members": [{"member": "-3%", "r²SCAN+rVV10": -25.0, "r²SCAN": -40.4, "PBEsol": -39.3, "LDA": -23.1, "HSE06": -48.9}, {"member": "-2%", "r²SCAN+rVV10": -21.2, "r²SCAN": -35.7, "PBEsol": -36.4, "LDA": -21.1, "HSE06": -45.1}, {"member": "-1%", "r²SCAN+rVV10": -19.7, "r²SCAN": -33.5, "PBEsol": -36.0, "LDA": -22.0, "HSE06": -43.8}, {"member": "0%", "r²SCAN+rVV10": -20.0, "r²SCAN": -32.7, "PBEsol": -37.4, "LDA": -24.9, "HSE06": -44.1}, {"member": "1%", "r²SCAN+rVV10": -28.0, "r²SCAN": -45.1, "PBEsol": -44.6, "LDA": -30.0, "HSE06": -61.5}, {"member": "2%", "r²SCAN+rVV10": -57.6, "r²SCAN": -72.9, "PBEsol": -74.1, "LDA": -61.9, "HSE06": -89.2}, {"member": "3%", "note": "The polar phase isn't kept in r²SCAN. Its own record lists a doubt. The cell that is listed as the polar phase is strongly distorted, and lies 27% of the way to the tetragonal phase.", "PBEsol": -101.0, "LDA": -92.1, "HSE06": -113.4}]}, {"quantity": "the tetragonal (P4₂/nmc) phase's energy over that of the polar phase in the film's named orientation, in meV per formula unit", "methods_and_checks": ["DFT, from structures that the learned potential PET-MAD proposed. Each semilocal functional has its own relaxations, and any other method is a single point on those of r²SCAN+rVV10. A film is a bulk cell, strained from its own composition's stress-free polar phase. This phase takes its lowest orientation on that plane in r²SCAN+rVV10, while the polar one that it's set against isn't turned. The other methods mostly keep that orientation, which needn't be their lowest. The nearest checks against measurements follow, for r²SCAN+rVV10. The tetragonal phase's energy over the monoclinic's at 0 K, against the heats of that change in hot HfO2 and ZrO2: 28% too high on 2 values (mark 30%); the change is 98% off. This missed our marks. Whether the dopants with which one lab found a high remanent polarisation (Y, La, Sr, Ba, Nd, Sm and Er) favour polar over monoclinic HfO2, at 6.25%, more than those with a low one (Al, Ga, In, Mg, Co and Ni): 42 of 42 pairs go the right way. This met our marks. The order within either group wasn't tested. Which way HfO2's phases move with more Y, Sr, Ba, Mg or Ce, against experiment: 5 of 6 go the right way. This met our marks. The wrong one is Mg's."], "members": [{"member": "-3%", "r²SCAN+rVV10": -40.7, "r²SCAN": -35.5, "PBEsol": -38.6, "LDA": -56.4, "HSE06": -36.4}, {"member": "-2%", "r²SCAN+rVV10": -13.6, "r²SCAN": -7.6, "PBEsol": -14.0, "LDA": -33.5, "HSE06": -8.6}, {"member": "-1%", "r²SCAN+rVV10": -6.1, "r²SCAN": -1.6, "PBEsol": -5.2, "LDA": -20.7, "HSE06": -0.9}, {"member": "0%", "r²SCAN+rVV10": -0.5, "r²SCAN": 2.4, "PBEsol": 1.5, "LDA": -9.9, "HSE06": 4.4}, {"member": "1%", "note": "Its own record lists a doubt. Of the Hf and Zr that could have eight bonds in the tetragonal cell, fewer keep them in r²SCAN (0%) and PBEsol (0%) than in r²SCAN+rVV10 (72%). So that cell has distorted there, and part of the difference between the functionals is one of structure.", "r²SCAN+rVV10": 2.7, "PBEsol": -22.7, "LDA": -1.8, "HSE06": 4.9}, {"member": "2%", "note": "No value, as the tetragonal phase distorted past our own limits for counting it as that phase."}, {"member": "3%", "note": "No value, as the tetragonal phase distorted past our own limits for counting it as that phase."}]}, {"quantity": "the best-oriented polar phase's energy over that of the polar phase in the film's named orientation, in meV per formula unit", "methods_and_checks": ["DFT, from structures that the learned potential PET-MAD proposed. Each semilocal functional has its own relaxations, and any other method is a single point on those of r²SCAN+rVV10. A film is a bulk cell, strained from its own composition's stress-free polar phase. This phase takes its lowest orientation on that plane in r²SCAN+rVV10, while the polar one that it's set against isn't turned. The other methods mostly keep that orientation, which needn't be their lowest. The nearest checks against measurements follow, for r²SCAN+rVV10. The tetragonal phase's energy over the monoclinic's at 0 K, against the heats of that change in hot HfO2 and ZrO2: 28% too high on 2 values (mark 30%); the change is 98% off. This missed our marks. Whether the dopants with which one lab found a high remanent polarisation (Y, La, Sr, Ba, Nd, Sm and Er) favour polar over monoclinic HfO2, at 6.25%, more than those with a low one (Al, Ga, In, Mg, Co and Ni): 42 of 42 pairs go the right way. This met our marks. The order within either group wasn't tested. Which way HfO2's phases move with more Y, Sr, Ba, Mg or Ce, against experiment: 5 of 6 go the right way. This met our marks. The wrong one is Mg's."], "members": [{"member": "-3%", "r²SCAN+rVV10": -56.5, "r²SCAN": -53.9, "PBEsol": -54.5, "LDA": -57.5, "HSE06": -54.4}, {"member": "-2%", "r²SCAN+rVV10": -19.9, "r²SCAN": -17.7, "PBEsol": -19.7, "LDA": -22.2, "HSE06": -18.7}, {"member": "-1%", "r²SCAN+rVV10": 0.0, "r²SCAN": 0.0, "PBEsol": 0.0, "LDA": 0.0, "HSE06": 0.0}, {"member": "0%", "r²SCAN+rVV10": 0.0, "r²SCAN": 0.0, "PBEsol": 0.0, "LDA": 0.0, "HSE06": 0.0}, {"member": "1%", "r²SCAN+rVV10": -4.3, "r²SCAN": -4.3, "PBEsol": -4.1, "LDA": -4.0, "HSE06": -4.7}, {"member": "2%", "r²SCAN+rVV10": -10.9, "r²SCAN": -10.8, "PBEsol": -10.1, "LDA": -10.1, "HSE06": -11.5}, {"member": "3%", "note": "The polar phase isn't kept in r²SCAN. Its own record lists a doubt. The cell that is listed as the polar phase is strongly distorted, and lies 27% of the way to the tetragonal phase.", "PBEsol": -17.0, "LDA": -17.1, "HSE06": -19.7}]}, {"quantity": "the polar phase's gap, in eV", "methods_and_checks": ["DFT, from structures that the learned potential PET-MAD proposed. Each semilocal functional has its own relaxations, and any other method is a single point on those of r²SCAN+rVV10. A film is a bulk cell, strained from its own composition's stress-free polar phase. The gap counts a defect's level. The nearest checks against measurements follow. The HSE06 gap, against a film of Hf0.5Zr0.5O2: 6% too high on 1 value (mark 10%). This met our marks."], "members": [{"member": "-3%", "r²SCAN+rVV10": 4.14, "r²SCAN": 4.15, "PBEsol": 3.66, "LDA": 3.65, "HSE06": 5.27}, {"member": "-2%", "r²SCAN+rVV10": 4.12, "r²SCAN": 4.13, "PBEsol": 3.65, "LDA": 3.67, "HSE06": 5.24}, {"member": "-1%", "r²SCAN+rVV10": 4.08, "r²SCAN": 4.09, "PBEsol": 3.62, "LDA": 3.65, "HSE06": 5.2}, {"member": "0%", "r²SCAN+rVV10": 4.02, "r²SCAN": 4.04, "PBEsol": 3.57, "LDA": 3.6, "HSE06": 5.14}, {"member": "1%", "r²SCAN+rVV10": 3.97, "r²SCAN": 4.0, "PBEsol": 3.54, "LDA": 3.54, "HSE06": 5.09}, {"member": "2%", "r²SCAN+rVV10": 3.92, "r²SCAN": 3.97, "PBEsol": 3.5, "LDA": 3.49, "HSE06": 5.04}, {"member": "3%", "note": "The polar phase isn't kept in r²SCAN. Its own record lists a doubt. The cell that is listed as the polar phase is strongly distorted, and lies 27% of the way to the tetragonal phase.", "r²SCAN+rVV10": 3.88, "PBEsol": 3.48, "LDA": 3.44, "HSE06": 5.0}], "agreement": {"margin": 0.03, "all methods": {"on_each_member's_sign": {"agree": 7, "disagree": 0}, "on_each_pair's_order": {"agree": 15, "disagree": 0, "too_close_to_tell": 6}}, "PBEsol against r²SCAN+rVV10": {"on_each_member's_sign": {"agree": 7, "disagree": 0}, "on_each_pair's_order": {"agree": 17, "disagree": 0, "too_close_to_tell": 4}, "mean_difference": -0.444, "mean_absolute_difference_as_percent_of_the_mean_size": 11.1, "mean_absolute_difference_in_changes_between_members_as_percent_of_their_mean_size": 28.7}, "LDA against r²SCAN+rVV10": {"on_each_member's_sign": {"agree": 7, "disagree": 0}, "on_each_pair's_order": {"agree": 18, "disagree": 0, "too_close_to_tell": 3}, "mean_difference": -0.441, "mean_absolute_difference_as_percent_of_the_mean_size": 11.0, "mean_absolute_difference_in_changes_between_members_as_percent_of_their_mean_size": 20.2}, "HSE06 against r²SCAN+rVV10": {"on_each_member's_sign": {"agree": 7, "disagree": 0}, "on_each_pair's_order": {"agree": 20, "disagree": 0, "too_close_to_tell": 1}, "mean_difference": 1.12, "mean_absolute_difference_as_percent_of_the_mean_size": 27.9, "mean_absolute_difference_in_changes_between_members_as_percent_of_their_mean_size": 2.3}, "r²SCAN against r²SCAN+rVV10": {"on_each_member's_sign": {"agree": 6, "disagree": 0}, "on_each_pair's_order": {"agree": 13, "disagree": 0, "too_close_to_tell": 2}, "mean_difference": 0.0217, "mean_absolute_difference_as_percent_of_the_mean_size": 0.5, "mean_absolute_difference_in_changes_between_members_as_percent_of_their_mean_size": 16.8}}}, {"quantity": "the barrier to uniform reversal by the tetragonal structure, in meV per formula unit", "methods_and_checks": ["DFT, from structures that the learned potential PET-MAD proposed. Each semilocal functional has its own relaxations, and any other method is a single point on those of r²SCAN+rVV10. A film is a bulk cell, strained from its own composition's stress-free polar phase. A barrier is its top over the starting state, so it leaves out the larger climb from any lower structure on the way. Barriers have no measured values. The nearest checks against measurements follow, for r²SCAN+rVV10. The steepest slope of a uniform reversal's energy against its polarisation, on the route where it's least, against the coercive fields along c of (111) HfO2 films with Ce, Y or Zr: 7.7 times as large on 5 values (mark 50%). This missed our marks. Films switch by nuclei and moving walls."], "members": [{"member": "-3%", "r²SCAN+rVV10": 57.0, "r²SCAN": 55.3, "PBEsol": 52.0, "LDA": 51.2, "HSE06": 52.6}, {"member": "-2%", "r²SCAN+rVV10": 47.0, "r²SCAN": 44.8, "PBEsol": 43.4, "LDA": 45.2, "HSE06": 42.4}, {"member": "-1%", "note": "No value, as the reversed state relaxed to a structure nearer to the tetragonal phase."}, {"member": "0%", "note": "No value, as the reversed state relaxed to a structure nearer to the tetragonal phase."}, {"member": "1%", "note": "No value, as the reversed state relaxed to a structure nearer to the tetragonal phase."}, {"member": "2%", "note": "No value, as the reversed state relaxed to a structure nearer to the tetragonal phase."}, {"member": "3%", "note": "No value, as the reversed state relaxed to a structure nearer to the monoclinic phase."}], "agreement": {"margin": 2.0, "all methods": {"on_each_member's_sign": {"agree": 2, "disagree": 0}, "on_each_pair's_order": {"agree": 1, "disagree": 0}}, "r²SCAN against r²SCAN+rVV10": {"on_each_member's_sign": {"agree": 2, "disagree": 0}, "on_each_pair's_order": {"agree": 1, "disagree": 0}, "mean_difference": -1.95, "mean_absolute_difference_as_percent_of_the_mean_size": 3.8, "mean_absolute_difference_in_changes_between_members_as_percent_of_their_mean_size": 5.0}, "PBEsol against r²SCAN+rVV10": {"on_each_member's_sign": {"agree": 2, "disagree": 0}, "on_each_pair's_order": {"agree": 1, "disagree": 0}, "mean_difference": -4.3, "mean_absolute_difference_as_percent_of_the_mean_size": 8.3, "mean_absolute_difference_in_changes_between_members_as_percent_of_their_mean_size": 14.0}, "LDA against r²SCAN+rVV10": {"on_each_member's_sign": {"agree": 2, "disagree": 0}, "on_each_pair's_order": {"agree": 1, "disagree": 0}, "mean_difference": -3.8, "mean_absolute_difference_as_percent_of_the_mean_size": 7.3, "mean_absolute_difference_in_changes_between_members_as_percent_of_their_mean_size": 40.0}, "HSE06 against r²SCAN+rVV10": {"on_each_member's_sign": {"agree": 2, "disagree": 0}, "on_each_pair's_order": {"agree": 1, "disagree": 0}, "mean_difference": -4.5, "mean_absolute_difference_as_percent_of_the_mean_size": 8.7, "mean_absolute_difference_in_changes_between_members_as_percent_of_their_mean_size": 2.0}}}, {"quantity": "the barrier to uniform reversal across the cation planes, in meV per formula unit", "methods_and_checks": ["DFT, from structures that the learned potential PET-MAD proposed. Each semilocal functional has its own relaxations, and any other method is a single point on those of r²SCAN+rVV10. A film is a bulk cell, strained from its own composition's stress-free polar phase. A barrier is its top over the starting state, so it leaves out the larger climb from any lower structure on the way. Barriers have no measured values. The nearest checks against measurements follow, for r²SCAN+rVV10. The steepest slope of a uniform reversal's energy against its polarisation, on the route where it's least, against the coercive fields along c of (111) HfO2 films with Ce, Y or Zr: 7.7 times as large on 5 values (mark 50%). This missed our marks. Films switch by nuclei and moving walls."], "members": [{"member": "-3%", "r²SCAN+rVV10": 88.3, "r²SCAN": 98.5, "PBEsol": 89.5, "LDA": 90.7, "HSE06": 114.6}, {"member": "-2%", "r²SCAN+rVV10": 107.4, "r²SCAN": 118.3, "PBEsol": 109.2, "LDA": 108.8, "HSE06": 136.4}, {"member": "-1%", "r²SCAN+rVV10": 119.6, "r²SCAN": 131.8, "PBEsol": 121.9, "LDA": 119.8, "HSE06": 150.8}, {"member": "0%", "r²SCAN+rVV10": 128.8, "r²SCAN": 143.3, "PBEsol": 130.3, "LDA": 125.3, "HSE06": 163.0}, {"member": "1%", "r²SCAN+rVV10": 138.0, "r²SCAN": 155.4, "PBEsol": 138.1, "LDA": 128.8, "HSE06": 175.9}, {"member": "2%", "r²SCAN+rVV10": 149.1, "r²SCAN": 169.9, "PBEsol": 147.5, "LDA": 133.1, "HSE06": 191.5}, {"member": "3%", "note": "The polar phase isn't kept in r²SCAN. Its own record lists a doubt. The cell that is listed as the polar phase is strongly distorted, and lies 27% of the way to the tetragonal phase.", "PBEsol": 160.0, "LDA": 139.9, "HSE06": 211.7}]}, {"quantity": "the barrier on the lowest free path found, in meV per formula unit", "methods_and_checks": ["DFT, from structures that the learned potential PET-MAD proposed. Each semilocal functional has its own relaxations, and any other method is a single point on those of r²SCAN+rVV10. A film is a bulk cell, strained from its own composition's stress-free polar phase. A barrier is its top over the starting state, so it leaves out the larger climb from any lower structure on the way. On a free path the rows of atoms needn't reverse in step, so its barrier depends on the cell's size. The main method is r²SCAN+rVV10. The other methods have only the saddle that is highest in the main one. Barriers have no measured values. The nearest checks against measurements follow, for r²SCAN+rVV10. The steepest slope of a uniform reversal's energy against its polarisation, on the route where it's least, against the coercive fields along c of (111) HfO2 films with Ce, Y or Zr: 7.7 times as large on 5 values (mark 50%). This missed our marks. Films switch by nuclei and moving walls."], "members": [{"member": "-3%", "note": "Its own record lists a doubt. In PET-MAD the free path passes through a structure 38 meV per formula unit below both polar states. The barrier that is given counts from the start, and the climb out of that structure is larger.", "r²SCAN+rVV10": 27.6, "r²SCAN": 29.1, "PBEsol": 26.8, "LDA": 29.0, "HSE06": 32.7}, {"member": "-2%", "note": "Its rows are in step at its top.", "r²SCAN+rVV10": 30.4, "r²SCAN": 28.4, "PBEsol": 29.4, "LDA": 32.6, "HSE06": 27.5}, {"member": "-1%", "note": "Not every route had a reversed state to search towards. Its own record lists a doubt. The structure found as the free path's top lies no higher than an end of its path in LDA (27.1 meV per formula unit), so it's no top there, and isn't given as a barrier.", "r²SCAN+rVV10": 26.1, "r²SCAN": 24.1, "PBEsol": 25.5, "HSE06": 23.1}, {"member": "0%", "note": "Not every route had a reversed state to search towards.", "r²SCAN+rVV10": 22.7, "r²SCAN": 20.4, "PBEsol": 22.7, "LDA": 24.4, "HSE06": 19.6}, {"member": "1%", "note": "Not every route had a reversed state to search towards. Its own record lists a doubt. In r²SCAN no saddle was found near the free path's top, so it has no value there. In PET-MAD the free path passes through a structure 31 meV per formula unit below both polar states. The barrier that is given counts from the start, and the climb out of that structure is larger.", "PBEsol": 18.2, "LDA": 21.6, "HSE06": 13.9}, {"member": "2%", "note": "Not every route had a reversed state to search towards.", "r²SCAN+rVV10": 48.3, "r²SCAN": 50.3, "PBEsol": 41.5, "LDA": 42.1, "HSE06": 51.4}, {"member": "3%", "note": "The polar phase isn't kept in r²SCAN. Not every route had a reversed state to search towards. Its own record lists a doubt. The cell that is listed as the polar phase is strongly distorted, and lies 27% of the way to the tetragonal phase.", "PBEsol": 45.4, "LDA": 44.5, "HSE06": 56.8}]}, {"quantity": "the polarisation that reverses by the tetragonal structure, in μC/cm²", "methods_and_checks": ["DFT, from structures that the learned potential PET-MAD proposed. Each semilocal functional has its own relaxations, and any other method is a single point on those of r²SCAN+rVV10. A film is a bulk cell, strained from its own composition's stress-free polar phase. The nearest checks against measurements follow, for r²SCAN+rVV10. The polarisation by the tetragonal route, against spontaneous ones inferred from Y-doped HfO2 films: 12% off on 3 values (mark 20%). This met our marks. That polarisation, against √3 times the remanent one of (111) HfO2 films with Ce, Y or Zr: 2.1 times as large on 5 values (mark 20%); the changes are 46% off; 2 of 2 go the right way. This missed our marks. A remanent value counts only the part of a film that is polar and switches."], "members": [{"member": "-3%", "r²SCAN+rVV10": 54.3, "PBEsol": 54.8, "LDA": 53.8}, {"member": "-2%", "r²SCAN+rVV10": 51.2, "r²SCAN": 49.9, "PBEsol": 51.9, "LDA": 51.7}, {"member": "-1%", "note": "No value, as the reversed state relaxed to a structure nearer to the tetragonal phase."}, {"member": "0%", "note": "No value, as the reversed state relaxed to a structure nearer to the tetragonal phase."}, {"member": "1%", "note": "No value, as the reversed state relaxed to a structure nearer to the tetragonal phase."}, {"member": "2%", "note": "No value, as the reversed state relaxed to a structure nearer to the tetragonal phase."}, {"member": "3%", "note": "No value, as the reversed state relaxed to a structure nearer to the monoclinic phase."}]}, {"quantity": "the polarisation that reverses across the cation planes, in μC/cm²", "methods_and_checks": ["DFT, from structures that the learned potential PET-MAD proposed. Each semilocal functional has its own relaxations, and any other method is a single point on those of r²SCAN+rVV10. A film is a bulk cell, strained from its own composition's stress-free polar phase. The nearest checks against measurements follow, for r²SCAN+rVV10. The polarisation by the tetragonal route, against spontaneous ones inferred from Y-doped HfO2 films: 12% off on 3 values (mark 20%). This met our marks. That polarisation, against √3 times the remanent one of (111) HfO2 films with Ce, Y or Zr: 2.1 times as large on 5 values (mark 20%); the changes are 46% off; 2 of 2 go the right way. This missed our marks. A remanent value counts only the part of a film that is polar and switches."], "members": [{"member": "-3%", "r²SCAN+rVV10": 69.3, "r²SCAN": 69.7, "PBEsol": 69.3, "LDA": 72.4}, {"member": "-2%", "r²SCAN+rVV10": 70.0, "r²SCAN": 70.7, "PBEsol": 69.8, "LDA": 72.1}, {"member": "-1%", "r²SCAN+rVV10": 70.7, "r²SCAN": 71.7, "PBEsol": 70.1, "LDA": 71.5}, {"member": "0%", "r²SCAN+rVV10": 71.6, "r²SCAN": 73.1, "PBEsol": 70.7, "LDA": 71.2}, {"member": "1%", "r²SCAN+rVV10": 73.0, "r²SCAN": 74.8, "PBEsol": 71.9, "LDA": 71.3}, {"member": "2%", "r²SCAN+rVV10": 74.8, "r²SCAN": 76.9, "PBEsol": 73.6, "LDA": 72.1}, {"member": "3%", "note": "The polar phase isn't kept in r²SCAN. Its own record lists a doubt. The cell that is listed as the polar phase is strongly distorted, and lies 27% of the way to the tetragonal phase.", "PBEsol": 75.9, "LDA": 73.4}]}]}